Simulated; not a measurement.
{"formula": "SmGa6", "space_group": "P4/nbm", "property": "Bader charges", "method": {"name": "r²SCAN, with Bader's analysis of the density", "program": "our DFT code", "known_error": "In our tests on ten compounds of lanthanides with 4f in the core, our DFT code's charge on the lanthanide was 0.03 to 0.08 e higher than VASP's, and no other element's differed by more."}, "notes": ["Sites are numbered by element in the order of the structure's list, and are given only where an element's atoms differ by 0.05 e or more.", "A Bader charge is not an oxidation state: in a salt it's usually smaller, and in an alloy it also counts how the atoms share the space.", "Our own script averages the atoms' charges, and gives any maximum of the density on a bond between two like atoms of a non-metal or metalloid to those atoms.", "Electrons between the atoms, as in an electride, count as an atom's unless the density has a maximum there.", "The remaining notes are on the crystal's structure and ground state.", "Sm is calculated as trivalent, with its 4f electrons held in the core, so their moment and levels are left out. Its PAW file is pslibrary's, regenerated with an added f projector that was set by agreement with VASP."], "structure": {"origin_choice": 2, "cell": {"a": 5.973, "c": 7.562}, "sites": [["Sm", "2c", 0.75, 0.25, 0], ["Ga", "4g", 0.25, 0.25, 0.161], ["Ga", "8m", 0.0528, 0.9472, 0.3473]], "relaxed_in": "r²SCAN", "starting_structure": "a calculated one from the Materials Project"}, "values": {"mean_charges_e": {"Sm": 1.42, "Ga": -0.24}, "charges_of_unlike_sites_e": {"Ga1": -0.52, "Ga2": -0.09}, "mean_basin_volumes_Å3": {"Sm": 19.8, "Ga": 19.2}}, "ground_state": {"method": "r²SCAN", "program": "our DFT code", "energy_above_hull_meV_per_atom": 0, "magnetic_order_without_4f_moments": "none"}, "run_times": {"this_property": ["Our DFT code, r²SCAN single point with Bader charges (14 atoms, 360 k-points): 52 s on 4 vCPUs (AMD EPYC)."]}}